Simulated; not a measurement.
{"formula": "CsPbCl3", "space_group": "Pm-3m", "property": "the elastic constants, and the bulk, shear and Young's moduli, in a hybrid", "method": {"name": "small strains in a hybrid, starting from the crystal as relaxed in r²SCANh", "program": "dft", "run_in": "r²SCANh", "as_run": ["The DFT code strained the relaxed crystal in r²SCANh. Its stresses are corrected for a coarse k-mesh by runs of r²SCAN."], "in_general": "The crystal is strained slightly along each independent direction, in the hybrid that relaxed it and its own magnetic order. Each cell's atoms are relaxed on a coarse k-mesh, and r²SCAN's change of stress on a fine one corrects for that, except in a magnetic or correlated insulator, or where a strain nearly closes r²SCAN's gap. The moduli are Hill's means at 0 K. The DFT code relaxes the crystal and each strained cell's atoms, and gives the stresses. Our own scripts combine them and fit the constants."}, "notes": ["The DFT code strained the relaxed crystal in r²SCANh. Its stresses are corrected for a coarse k-mesh by runs of r²SCAN."], "caution": "Some of these results are doubtful; see the notes after them.", "structure": {"cell": {"a": 5.673}, "sites": [["Cs", "1a", 0, 0, 0], ["Pb", "1b", 0.5, 0.5, 0.5], ["Cl", "3c", 0, 0.5, 0.5]], "relaxed_in": "r²SCANh", "starting_structure": "a calculated one from the Materials Project"}, "values": {"bulk_modulus_in_GPa": 25, "shear_modulus_in_GPa": 11, "Young's_modulus_in_GPa": 28}, "notes_on_the_results": {"notes": ["Elastic constants in GPa (atoms relaxed under strains of about 1%): C₁₁ = 57.2, C₁₂ = 8.4, C₄₄ = 5.5.", "A polycrystal, by Hill's mean: bulk modulus 24.7 GPa, shear modulus 10.5 GPa, Young's modulus 27.6 GPa, Poisson's ratio 0.31. The crystal is so anisotropic that the mean is only a rough guide, since Reuss's and Voigt's bounds put the shear modulus between 8.0 and 13.1 GPa.", "Held at the hybrid's lattice and not its own, and with its atoms relaxed, r²SCAN gives a bulk modulus of 24.7 GPa and a shear modulus of 10.5 GPa."]}, "run_times": {"this_calculation": ["r²SCAN relaxation in a fixed cell for the elastic constants, 3 runs (5 atoms, 5×5×5 k-mesh, 1 step): 5 to 6 s each on 4 vCPUs, summing to 17 s.", "r²SCANh relaxation in a fixed cell for the elastic constants, 2 runs (5 atoms, 32 k-points, 1 step): 20 to 30 s each on 16 vCPUs (AMD EPYC).", "r²SCAN single point for the elastic constants, 4 runs (5 atoms): from 3 s (32 k-points) to 5 s (5×5×5 k-mesh) on 4 vCPUs, summing to 15 s.", "Together these used 15 vCPU-minutes."]}}